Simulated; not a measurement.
{"formula": "Ag5Br2F3", "space_group": "C2/m", "property": "relaxed structure and formation energy", "method": {"name": "r²SCAN", "program": "dft", "known_error": "On oxides and halides in our tests, it missed measured formation enthalpies by 0.07 eV per atom and volumes by 1% on average. Its competing phases and elements may have used any of our builds. Put on one zero, their energies agreed within 0.13 meV per atom in nine of ten, but about one magnetic run in fifty ended in another state."}, "notes": ["A learned potential took the relaxation's first steps, and DFT finished it. No distortion of lower symmetry was looked for, except any that an order of spins or orbitals brings, so the crystal may be unstable against one.", "The hull is built from a list of measured and predicted phases of these elements, in the same method. Most of those were relaxed by a learned potential and then loosely by DFT, which in a few left the potential's cell as it was.", "In our tests the cohesive energies of 22 transition metals missed by 0.4 eV per atom on average, and a compound carries its elements' errors in proportion.", "A label such as Ag1 counts that element's sites, in the structure's order.", "The formation energy is relative to fcc Ag, solid Br₂ and F₂ molecules.", "Our list of phases has no other structure of this formula, so none was compared.", "r²SCAN puts Cu's and Ag's filled d levels too high, so such a compound's gap is typically 1 to 2 eV too narrow, and can close."], "caution": "Some of these results are doubtful; see the notes after them.", "structure": {"cell": {"a": 12.616, "b": 4, "c": 8.755, "beta": 124.06}, "sites": [["Ag", "2a", 0, 0, 0], ["Ag", "4i", 0.0877, 0, 0.4364], ["Ag", "4i", 0.2976, 0, 0.1873], ["Br", "4i", 0.3356, 0, 0.7389], ["F", "2d", 0, 0.5, 0.5], ["F", "4i", 0.1149, 0, 0.8501]], "relaxed_in": "r²SCAN", "before_relaxation": {"source": "a calculated one from the Alexandria database", "space_group": "C2/m", "cell": {"a": 12.709, "b": 3.993, "c": 9.276, "beta": 124.98}, "sites": [["Ag", "2a", 0, 0, 0], ["Ag", "4i", 0.0867, 0, 0.4286], ["Ag", "4i", 0.2942, 0, 0.1891], ["Br", "4i", 0.3334, 0, 0.7357], ["F", "2d", 0, 0.5, 0.5], ["F", "4i", 0.1166, 0, 0.8556]]}}, "values": {"formation_energy_eV_per_atom": -0.882, "energy_above_hull_meV_per_atom": 0, "cohesive_energy_eV_per_atom": 2.85, "band_gap_eV": 0.55, "gap_is_direct": false, "least_direct_gap_eV": 0.71, "density_g_per_cm3": 6.86, "volume_Å3_per_atom": 18.3, "magnetic_order": "none", "dimensions_of_bonding": 3, "is_polar": false, "nearest_neighbours_Å": {"Ag–F": 2.38, "Ag–Br": 2.74}, "neighbours": {"Ag1": "2 F at 2.44 Å (180° apart), 4 Br at 2.87 Å and 2 Ag at 3.14 Å [AgF₂Br₄ octahedron]", "Ag2": "3 F (1 at 2.38 and 2 at 2.49 Å), 3 Br (1 at 2.74 and 2 at 2.99 Å) and 1 Ag at 2.98 Å [AgF₃Br₃ octahedron, uneven bonds, angles 83 to 107°]", "Ag3": "4 F (2 at 2.39, 1 at 2.49 and 1 at 2.53 Å), 2 Br at 2.91 Å and 1 Ag at 3.14 Å [AgF₄Br₂ octahedron, angles 80 to 113°]", "Br": "7 Ag at 2.74 to 2.99 Å", "F1": "6 Ag at 2.49 Å", "F2": "5 Ag at 2.38 to 2.53 Å"}, "lowest_mixture_of_other_formulas": [{"formula": "AgF", "space_group": "P6_3/mmc", "share_of_atoms": 0.6, "formation_energy_eV_per_atom": -1.159, "structure_is_from": "our own calculations"}, {"formula": "AgBr", "space_group": "Fm-3m", "share_of_atoms": 0.4, "formation_energy_eV_per_atom": -0.456, "structure_is_from": "the Materials Project"}], "energy_above_that_mixture_meV_per_atom": -4}, "notes_on_the_results": {"notes": ["With a gap as narrow as this crystal's, r²SCAN can put the wrong valley lowest, as it does in Ge.", "Through its 4 Br and 2 F, Ag1 shares faces with 4 Ag, edges with 2 Ag, and corners with 16 Ag (Ag–F/Br–Ag 122 to 134°). Through its 3 Br and 3 F, Ag2 shares a face with 1 Ag, edges with 10 Ag, and corners with 9 Ag (Ag–F/Br–Ag 125 to 180°). Through its 2 Br and 4 F, Ag3 shares a face with 1 Ag, edges with 9 Ag, and corners with 8 Ag (Ag–F/Br–Ag 122 to 180°).", "The AgF in the mixture lies 20 meV per atom below a measured form, which is in space group Fm-3m (COD 9008598).", "The relaxed crystal is itself among the listed phases, one from Alexandria.", "No lower state came from starting with parallel or opposed spins.", "The band gap is indirect, from the zone-boundary point k = (1, 0, −0.5) to Γ. The least direct gap lies at Γ. Here k is in the reciprocal axes of the conventional cell."]}, "run_times": {"relaxation_and_ground_state": ["The learned potential PET-MAD, first guess at the structure, which DFT may not use (10 atoms): 16 s on 4 vCPUs (Intel Xeon).", "r²SCAN single point, 5 runs (10 atoms): from 9 s (80 k-points, light settings) to 34 s (288 k-points) on 4 vCPUs (Intel Xeon), summing to 1.8 min.", "r²SCAN single point (20 atoms, 40 k-points, spin-polarised, light settings): 8 s on 16 vCPUs (Intel Xeon).", "r²SCAN relaxation, 2 runs (10 atoms): 14 s (240 k-points, 2 steps) and 23 s (108 k-points, 9 steps) on 16 vCPUs (Intel Xeon).", "r²SCAN single point with band energies (10 atoms, 135 k-points, bands at 183 k-points): 14 s on 16 vCPUs (Intel Xeon).", "r²SCAN single point with band energies (10 atoms, 135 k-points, bands at 10 k-points): 19 s on 4 vCPUs (Intel Xeon).", "Together these used 25 vCPU-minutes."]}}